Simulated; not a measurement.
{"what": "Modifying a surface, as before an etch: added H, on a monolayer of WS₂", "coverage": "2 H atoms in the cell, which is 1.4 per nm², or 1/8 for each (1×1) cell of the unreconstructed face", "series": "The coverage changes, through 2, 4, 8, 12 and 16 in the cell.", "method": "Plane-wave PAW DFT in our DFT code, with a smooth cutoff centred on 570 eV, a Γ-centred 3×3 mesh, a dipole correction, and Gaussian smearing of 0.02 eV, extrapolated to zero. Slabs and gases were relaxed in r²SCAN+rVV10. RPBE, rev-vdW-DF2 and HSE06 are single points on the r²SCAN+rVV10 structures and lattice, and of those only rev-vdW-DF2 has dispersion. The cell keeps the untreated lattice, so a modified layer can be strained. Energies have no zero-point, thermal or spin–orbit terms, and none is a barrier. Each slab's energy had a search for lower electronic states, spin-polarised ones included (a lighter one in HSE06). Each gas is the lowest of a few shapes, in each functional's own lowest spin, which needn't be the measured ground state.", "starting_surface": "W₁₆S₃₂, over 139.3 Å². The sheet has the bulk crystal's lattice, and its lowest plane of atoms is held.", "search": "Basin hopping with short anneals, on the learned potential PET-MAD-S (1.6), which has no spin, tried 4,858 structures, with the added atoms on the surface, in its bonds and beneath it. The lowest structures on like materials were also tried here, first on a learned potential. The surface's own atoms could move, but none was added or lost. A structure didn't count if a molecule had come off (but for a hydride that hydrogen bonds hold), if two like added atoms had bonded, if one lay among the held atoms, or if it stood over 6 Å above the starting top. DFT calculated 16 of them and relaxed 2, with PET-MAD-S choosing the optimiser's steps. The lowest in this cell needn't be the real surface's form, nor one that it can reach.", "known_errors": "This surface's values haven't been checked against measurements. On elemental metals, r²SCAN+rVV10 overbound 14 measured adatoms by a mean 12% of their bonds (0.41 eV), and RPBE erred by 5%. Against nine measured enthalpies of reactions among main-group gases, the bare electronic energies were off by a mean 2% (0.16 eV) in r²SCAN+rVV10, 8% in RPBE, 5% in rev-vdW-DF2 and 2% in HSE06. Against four of tungsten's fluorides, which also lack spin–orbit coupling, r²SCAN+rVV10 overbound by a mean 7% (0.9 eV). Removal energies haven't been checked against measurements, and aren't etch rates. They can jump by several eV between coverages, with how well the hole heals. Of about 1,600 whose remaining atoms another calculation also reached, a fifth were over 10% lower with the rest in its lowest known form. RPBE's removal energies can be far below the others'. In one test each on Si, TiN and HfO₂, relaxing the slabs in RPBE at its own volume raised them by 1, 5 and 19% (up to 0.65 eV), which closed under a fifth of that difference. A second search, twice as hard and from another seed, ended over 0.05 eV a cell above or below the first in 3 of 78 plain overlayers, and in 33 of 76 rebuilt layers. Those 33 differed by a median 3% of the mean reaction energy (0.04 eV), and four by over 10%. On the same structures and one k-point, VASP differed from our DFT code by a mean 0.7% in both 173 reaction energies (0.01 eV) and 100 removal energies (0.03 eV). Lower structures can still have been missed. A rebuilt layer's shift of levels depends on the structure that its search ended in, which all the methods share. In 76 such layers a second search moved it by a mean 22% (0.24 eV) in r²SCAN+rVV10, and by up to 2 eV, with a change of sign. It moved 78 plain overlayers' shifts by a mean 4%, and seven of those by 0.05 to 0.5 eV.", "lowest_structure_in_r²SCAN+rVV10": "Back bonds broken in the cell: 1. Added atoms that lie beneath a neighbour: 0.", "reaction_energies_eV (negative is downhill)": [{"reaction": "1/2 H₂(g) → H(surface)", "mean_from_the_starting_surface": {"r²SCAN+rVV10": 1.46, "RPBE": 1.55, "rev-vdW-DF2": 1.43, "HSE06": 1.47}, "methods_on_its_sign": "they agree"}, {"reaction": "H(g) → H(surface)", "mean_from_the_starting_surface": {"r²SCAN+rVV10": -0.88, "RPBE": -0.74, "rev-vdW-DF2": -1.0, "HSE06": -0.8}, "methods_on_its_sign": "they agree"}], "taking_off_an_atom": {"about": "The energy to take one atom of the surface into the gas, alone or with ligands from within 5 Å. PET-MAD-S ranked up to 12 unlike atoms that have enough within that reach, mostly with only their own and the nearest others, and DFT relaxed what the easiest of those left behind. That had no further search, so each value is an upper bound on its reaction's energy in this cell. A lone atom was taken from a modified site. Bonds and moves are net changes, since a like atom can drop into the hole. Only these products were tried.", "from_this_surface": [{"leaves_as": "SH(g)", "its_unpaired_electrons_in_r²SCAN+rVV10": 1, "energy_eV": {"r²SCAN+rVV10": 1.66, "RPBE": 0.87, "rev-vdW-DF2": 1.78, "HSE06": 1.45}, "methods_on_the_sign": "they agree", "bonds_cut": {"W–S": 2}, "net_bonds_gained_by_the_rest": {"W–H": 2}, "its_ligands": "It had 1 of its 1 ligand already.", "atoms_tried": 6, "largest_move_of_the_rest_Å": 1.23}, {"leaves_as": "H₂S(g)", "its_unpaired_electrons_in_r²SCAN+rVV10": 0, "energy_eV": {"r²SCAN+rVV10": 0.14, "RPBE": -0.9, "rev-vdW-DF2": 0.11, "HSE06": -0.13}, "methods_on_the_sign": "they disagree, though the two with dispersion agree", "bonds_cut": {"W–S": 3, "W–H": 1, "S–H": 1}, "net_bonds_gained_by_the_rest": {"W–S": 1}, "its_ligands": "It had none of its 2 ligands, and took 2 from other atoms.", "atoms_tried": 4, "largest_move_of_the_rest_Å": 0.67}], "from_the_starting_surface": [{"leaves_as": "S(g)", "its_unpaired_electrons_in_r²SCAN+rVV10": 2, "energy_eV": {"r²SCAN+rVV10": 6.28, "RPBE": 5.3, "rev-vdW-DF2": 6.19, "HSE06": 6.06}, "methods_on_the_sign": "they agree", "bonds_cut": {"W–S": 3}, "atoms_tried": 1, "largest_move_of_the_rest_Å": 0.06}]}, "the_modified_layer": {"about": "All in r²SCAN+rVV10, as means over each group. For the surface's own atoms, two numbers are the values before and after the modification. Bonds are judged by distance. A back bond joins two of the starting surface's atoms, other than H and terminal groups, and counts as broken once it's 25% longer or another atom has gone into it. ICOHP (more negative for a stronger covalent bond, and not a bond energy) and the bond order ICOBI come from our DFT code's own, still provisional projection, and compare only between bonds of the same elements. Bader's charges are left out where their basins are in doubt. Löwdin's depend on the projection, and show only trends.", "added_atoms": [{"atoms": "1 H, bonded to 1 W", "height_over_those_Å": 1.47, "Bader_charge_e": -0.17, "Löwdin_charge_e": -0.03, "H–W": {"length_Å": 1.656, "ICOHP_eV": -3.58, "ICOBI": 0.52}}, {"atoms": "1 H, bonded to 1 S", "height_over_those_Å": 0.72, "Bader_charge_e": -0.04, "Löwdin_charge_e": 0.07, "H–S": {"length_Å": 1.391, "ICOHP_eV": -6.21, "ICOBI": 0.75}}], "lowest_and_highest_added_atom_over_the_starting_top_Å": [-0.14, 1.13], "mean_distance_to_the_nearest_like_added_atom_Å": {"H": 3.07}, "the_surface's_atoms": [{"atoms": "1 S, bonded to 1 H of the added atoms", "rise_Å": 0.41, "Bader_charge_e": [-0.73, -0.31], "change_of_Löwdin_charge_e": 0.13, "back_bonds_an_atom": {"before": 3.0, "kept": 2.0, "broken": 1.0}, "kept_back_bonds": {"to": "W", "length_Å": [2.407, 2.528], "ICOHP_eV": [-3.75, -3.0], "ICOBI": [0.654, 0.578]}}, {"atoms": "1 W, bonded to 1 H of the added atoms", "rise_Å": -0.05, "Bader_charge_e": [1.46, 1.36], "change_of_Löwdin_charge_e": -0.08, "back_bonds_an_atom": {"before": 6.0, "kept": 5.0, "broken": 1.0}, "kept_back_bonds": {"to": "S", "length_Å": [2.406, 2.39], "ICOHP_eV": [-3.75, -3.8], "ICOBI": [0.654, 0.638]}}], "broken_back_bonds_in_the_cell": 1}, "levels_eV": {"about": "The edges are the highest filled and lowest empty levels on the mesh, from the vacuum over the top face.", "edges": {"r²SCAN+rVV10": {"before": {"whole_slab": [-5.95, -3.98]}, "after": {"whole_slab": [-5.77, -3.83]}}, "HSE06": {"before": {"whole_slab": [-6.12, -3.79]}, "after": {"whole_slab": [-5.94, -3.62]}}}, "rise_of_the_vacuum_level_over_the_held_atoms'_potential": {"r²SCAN+rVV10": -0.14, "RPBE": -0.13, "rev-vdW-DF2": -0.13, "HSE06": -0.14}}, "other_structures": {"others_that_r²SCAN+rVV10_relaxed_to_within_0.01_to_0.2_eV_a_cell": 0, "some_with_other_sites_or_bonds (which needn't be the next lowest)": [{"r²SCAN+rVV10_energy_above_this_one_eV_a_cell": 1.15, "added_atoms": "2 H bonded to 3 W. Broken bonds of the surface's own: 0."}]}, "structure": {"about": "Relaxed in r²SCAN+rVV10, in Cartesian Å, and without its 0 deepest atoms.", "cell": [[12.682, 0.0, 0.0], [-6.341, 10.983, 0.0], [0.0, 0.0, 23.0]], "added": ["H 3.17 10.81 6.27", "H 3.17 8.02 4.99"], "others": ["S 3.17 9.62 5.54", "S 0.00 9.16 5.14", "S 9.51 3.68 5.14", "S 6.35 9.16 5.13", "S 7.93 6.41 5.13", "S -1.58 6.41 5.13", "S 6.34 3.67 5.13", "S 4.75 0.92 5.13", "S -3.17 9.16 5.13", "S 0.01 3.67 5.13", "S 3.17 3.66 5.13", "S 1.59 0.92 5.13", "S 4.76 6.39 5.12", "S 1.58 6.39 5.12", "S 7.89 1.00 5.12", "S 11.14 1.00 5.12", "W 1.60 10.10 3.62", "W 4.74 10.10 3.62", "W 0.01 7.33 3.57", "W 6.34 7.33 3.57", "W 7.93 4.58 3.57", "W -1.58 10.07 3.57", "W -3.17 7.32 3.57", "W -1.58 4.58 3.57", "W -4.76 10.07 3.57", "W 9.51 1.85 3.57", "W 4.76 4.58 3.57", "W 3.17 1.83 3.56", "W 1.58 4.58 3.56", "W 6.33 1.85 3.56", "W 0.02 1.85 3.55", "W 3.17 7.25 3.52", "S 7.93 0.92 2.01", "S 7.93 6.41 2.01", "S 9.51 3.66 2.01", "S 6.34 3.66 2.01", "S 4.76 6.41 2.01", "S -1.58 6.41 2.01", "S 3.17 9.15 2.01", "S 0.00 9.15 2.01", "S 1.59 6.41 2.01", "S -3.17 9.15 2.01", "S 11.10 0.92 2.01", "S 6.34 9.15 2.01", "S 0.00 3.66 2.01", "S 3.17 3.66 2.01", "S 4.76 0.92 2.01", "S 1.59 0.92 2.00"]}, "run_times": ["r²SCAN+rVV10 relaxation of the starting surface in our DFT code, with other functionals' single points (48 atoms): 1,010 s on 16 vCPUs (AMD EPYC 9755).", "r²SCAN+rVV10 relaxations of a gas in our DFT code, with other functionals' single points, 5 runs (1 to 3 atoms): 29 to 671 s each on 8 vCPUs (AMD EPYC, Intel Xeon).", "relaxations with the treatment undone, on the learned potential PET-MAD-S (1.6): 25 s on 16 vCPUs (AMD EPYC 9755).", "r²SCAN+rVV10 relaxations of the surfaces that products leave behind, in our DFT code, with other functionals' single points, 2 runs (47 atoms): 1,300 to 3,689 s each on 16 vCPUs (AMD EPYC 9755, Intel Xeon 6975P-C).", "HSE06 single points in our DFT code, from r²SCAN+rVV10's states, 2 runs (47 atoms): 56 to 103 s each on one H100.", "basin hopping on the learned potential PET-MAD-S (1.6), 2 runs (50 atoms): 1,606 to 2,081 s each on 16 vCPUs (AMD EPYC 9755).", "r²SCAN+rVV10 relaxations of a coverage's candidates in our DFT code, with other functionals' single points (50 atoms): 3,545 s on 16 vCPUs (AMD EPYC 9755).", "relaxations with a learned potential, and not DFT (50 atoms): 1 s on one shared H100.", "a look for atoms to remove, on the learned potential PET-MAD-S (1.6): 32 s on 16 vCPUs (AMD EPYC 9755)."]}